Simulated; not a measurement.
{"formula": "Sr3In9Sn2", "space_group": "Immm", "property": "relaxed structure and formation energy", "method": {"name": "r²SCAN", "program": "dft", "known_error": "On alloys and other crystals with few anions or none in our tests, it missed measured formation enthalpies by 0.05 eV per atom and volumes by 1.5% on average. Its competing phases and elements may have used any of our builds. Put on one zero, their energies agreed within 0.13 meV per atom in nine of ten, but about one magnetic run in fifty ended in another state."}, "notes": ["A learned potential took the relaxation's first steps, and DFT finished it. No distortion of lower symmetry was looked for, except any that an order of spins or orbitals brings, so the crystal may be unstable against one.", "The values with spin–orbit coupling rest on a further run, with no atom moved. All the others leave it out.", "The hull is built from a list of measured and predicted phases of these elements, in the same method. Most of those were relaxed by a learned potential and then loosely by DFT, which in a few left the potential's cell as it was.", "The states at the Fermi level are averaged over about 0.1 eV.", "A label such as Sr1 counts that element's sites, in the structure's order.", "The formation energy is relative to fcc Sr (ferromagnetic in r²SCAN, unlike the real metal; the moments lower that metal by about 8 meV per Sr atom), tetragonal In and grey Sn.", "Our list of phases has no other structure of this formula, so none was compared.", "r²SCAN puts grey tin, the reference for Sn, about 0.1 eV per atom too far below white tin, the metal (against the real difference in Mehl et al., arXiv:2010.07168). So a metal's formation energy can be about 0.1 eV too high for each Sn atom, as our fit to measured intermetallics also finds, with a wide scatter. That changes its energy above the hull only where elemental Sn is a competing phase."], "values": {"formation_energy_eV_per_atom": -0.393, "energy_above_hull_meV_per_atom": 33, "cohesive_energy_eV_per_atom": 2.79, "band_gap_eV": 0.0, "states_at_fermi_level_per_eV_per_atom": 0.39, "unenhanced_sommerfeld_coefficient_mJ_per_K2_per_mol_of_atoms": 0.92, "density_g_per_cm3": 6.29, "volume_Å3_per_atom": 28.94, "magnetic_order": "none", "formation_energy_with_spin_orbit_eV_per_atom": -0.396, "band_gap_with_spin_orbit_eV": 0.0, "states_at_fermi_level_with_spin_orbit_per_eV_per_atom": 0.39, "dimensions_of_bonding": 3, "is_polar": false, "nearest_neighbours_Å": {"In–In": 2.84, "In–Sn": 3.01, "Sr–Sn": 3.57, "Sr–In": 3.59}, "neighbours": {"Sr1": "12 In (8 at 3.70 and 4 at 3.76 Å) and 4 Sn at 4.11 Å", "Sr2": "2 Sn at 3.57 Å and 12 In at 3.59 to 3.94 Å", "In1": "4 In at 3.33 Å, 4 Sn at 3.41 Å and 4 Sr at 3.65 Å [cuboctahedron]", "In2": "4 In (3 at 2.99 and 1 at 3.33 Å), 2 Sn at 3.27 Å and 4 Sr (2 at 3.59, 1 at 3.76 and 1 at 3.94 Å) [2 more In at 3.91 Å]", "In3": "4 In (1 at 2.84 and 3 at 2.99 Å), 1 Sn at 3.01 Å and 4 Sr (2 at 3.61 and 2 at 3.70 Å)", "Sn": "8 In (2 at 3.01, 4 at 3.27 and 2 at 3.41 Å) and 4 Sr (2 at 3.57 and 2 at 4.11 Å)"}, "lowest_mixture_of_other_formulas": [{"formula": "SrIn4", "space_group": "I4/mmm", "share_of_atoms": 0.714, "formation_energy_eV_per_atom": -0.407, "structure_is_from": "the Materials Project"}, {"formula": "SrInSn", "space_group": "P6_3/mmc", "share_of_atoms": 0.214, "formation_energy_eV_per_atom": -0.633, "structure_is_by_analogy": true}, {"formula": "Sn", "share_of_atoms": 0.071}], "energy_above_that_mixture_meV_per_atom": 33}, "structure": {"cell": {"a": 4.936, "b": 11.291, "c": 14.539}, "sites": [["Sr", "2a", 0, 0, 0], ["Sr", "4i", 0, 0, 0.3154], ["In", "2d", 0.5, 0, 0.5], ["In", "8l", 0, 0.2738, 0.1471], ["In", "8l", 0, 0.374, 0.3374], ["Sn", "4h", 0, 0.209, 0.5]], "relaxed_in": "r²SCAN", "before_relaxation": {"source": "a calculated one from the Alexandria database", "space_group": "Immm", "cell": {"a": 4.896, "b": 11.527, "c": 14.716}, "sites": [["Sr", "2a", 0, 0, 0], ["Sr", "4i", 0, 0, 0.3135], ["In", "2d", 0.5, 0, 0.5], ["In", "8l", 0, 0.2769, 0.1476], ["In", "8l", 0, 0.375, 0.3386], ["Sn", "4h", 0, 0.2063, 0.5]]}}, "notes_on_the_results": {"notes": ["The relaxed crystal is itself among the listed phases, one from Alexandria.", "No moments survive from a start with parallel spins."]}, "run_times": {"relaxation_and_ground_state": ["The learned potential PET-MAD, first guess at the structure, which DFT may not use (14 atoms): 16 s on 4 vCPUs (AMD EPYC).", "r²SCAN single point, 2 runs (14 atoms): 24 s (96 k-points, light settings) and 30 s (24 k-points, spin-polarised) on 4 vCPUs (Intel Xeon).", "r²SCAN single point, 2 runs (14 atoms): 14 s (96 k-points, spin-polarised, light settings) and 16 s (288 k-points) on 16 vCPUs (Intel Xeon).", "r²SCAN relaxation, 2 runs (14 atoms): 31 s (96 k-points, 8 steps) and 50 s (288 k-points, 6 steps) on 16 vCPUs (Intel Xeon).", "r²SCAN single point with band energies (14 atoms, 135 k-points, bands at 114 k-points): 40 s on 16 vCPUs (Intel Xeon).", "r²SCAN single point with density of states (14 atoms, 60 k-points, 480-point k-mesh for the density of states): 21 s on 16 vCPUs (Intel Xeon).", "r²SCAN+SOC single point with density of states (14 atoms, 60 k-points, 480-point k-mesh for the density of states): 76 s on 16 vCPUs (Intel Xeon).", "Together these used 71 vCPU-minutes."]}}